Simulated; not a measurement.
{"what": "The least recoil energy that knocks SiF(NH₂)₂ off a surface, as in sputtering and in the ion step of plasma atomic layer etching", "surface": "a rearranged form of amorphous Si₃N₄ with NH₂ and NH, then modified (added HF: 6 in the cell, or 5.2 per nm²)", "kick": "It's given to the group SiF(NH₂)₂, led by its Si, along the outward normal. All its atoms get the same velocity, whereas a real collision usually hits one. Of a recoil of the Si alone, only 35% would be the motion of the group as a whole, so its threshold could be quite different.", "series": "Other records change the material, its ending, the modifier, its coverage, the kicked atoms or the angle.", "method": "Born–Oppenheimer molecular dynamics in plane-wave PAW DFT, with r²SCAN in VASP, a cutoff of 400 eV and no dipole correction. It has Γ alone, Gaussian smearing of 0.08 eV, whose free energy it follows, and the PAW files F, H, N and Si.", "search": "The kicked atoms are given one common velocity, and the rest start still, at 0 K. Velocity Verlet moves them on VASP's forces, with no thermostat and a time step that keeps each move under about 0.1 Å. As bonds stretch, the electrons are solved again from spin-polarised starts, and a lower state is taken. A trial near the threshold then goes back to about where that state became the lower. The energy that it still gains is added to the outward motion of the kicked atoms and their ligands. A trial ends once the leading atom has turned back, or has come clear, with whatever it carries, by 2.5 Å more than the covalent radii's sum and at least 4 Å, or by 0.8 Å less once it's over the whole slab and pulled by under 0.2 eV/Å. One that does neither in 1.6 ps or 700 steps, or that nears the slab's next image, counts as not leaving. One that is clear counts as leaving if it has energy to spare. That is its kinetic energy along the normal, less the binding that remains and the numerical drift of the total energy, of which a hot molecule, or one with atoms that weren't kicked, is charged only its rise's share. The binding comes from the slab and the fragment calculated apart, each neutral and as it stands. Kicks are tried until one that takes it off and one that doesn't lie within 6%. That assumes that a stronger kick never does less, which can fail where the atom runs into others or can take them with it. Where that seemed likely, a weaker kick was tried too.", "limits": "This is one site and one direction, and counts only the first flight. What leaves is taken to be neutral, and the electrons stay in their lowest state that was found. Their total spin is free to change, which a real flight may be too quick for, and would then cost more. There are no vibrations, which would spread the threshold, and no spin–orbit coupling, which would lower it for a heavy open-shell atom. It isn't the ion energy at which sputtering begins, since an ion passes on only part of its energy, and that has to be turned outwards.", "check_against_measurements": "Three thresholds in r²SCAN were checked against electron-beam damage. A threshold's largest part is the energy to free an atom, which was checked by 24 elements' cohesive energies, without zero-point or spin–orbit terms. In r²SCAN those are a mean of 0.36 eV (6%) off, and the differences between elements 0.51 eV (25%), of which 94% have the right sign. The three thresholds meet the marks that were set beforehand, and those differences miss theirs, of 20%. Neither check has a surface of this sort, so it's unchecked.", "slab": "F₆H₃₄N₄₆Si₃₁, over 116 Å². The slab was cut from a glass that learned NEP potentials quenched from the melt, and that r²SCAN+rVV10 relaxed to zero stress. Its lower part is held, and the cut bonds there are capped with H. The learned PET-MAD-S 1.6 annealed both the glass and the slab's top, and r²SCAN+rVV10 then chose among several forms. This is one patch of 1.2 nm² of one glass, whose sites differ from each other and from other patches'. Its top has tetrahedra that share an edge, which may be unusually reactive. All that, and any count in its name, describes the surface as it was first made. A further search with nothing added, on learned potentials and then in DFT, found a rearranged form, which is the start here. Its energy against the first, in eV a cell, is -0.89 in r²SCAN+rVV10, -1.07 in RPBE and -0.80 in rev-vdW-DF2. Back bonds broken: 3 Si–N. New ones: 2 Si–N. It has 2 more NH and 1 fewer NH₂. Pairs of tetrahedra that share an edge, which may be unusually reactive: 6, against 5 at first. A real surface needn't have this form. The modified layer is the lowest, in r²SCAN+rVV10 in our DFT code, of those that learned potentials proposed after 7,902 trial structures. A plasma leaves a layer that is less ordered, and often thicker. Its lattice is r²SCAN+rVV10's, from our DFT code. Its free atoms were relaxed in r²SCAN in VASP, to a largest force of 0.04 eV/Å.", "threshold_in_r²SCAN": {"eV": 11.0, "between_eV": [11.0, 11.61], "found": "where the spare energy vanishes, by interpolation", "the_Si_leaves_just_above_it_as": "SiF(NH₂)₂", "ratio_to_the_frozen_removal_energy": 2.0}, "the_kicked_atoms": {"about": "In r²SCAN, before the kick. Bonds are judged by distance, up to 1.25 times the covalent radii's sum, but none is counted between a compound's cations, and only one for an H on a non-metal. Bader's charges scatter by about 0.1 e between like atoms.", "kicked_mass_Da": 79.1, "depth_of_the_Si_under_the_highest_atom_Å": 1.87, "bonds_to_the_rest_Å": {"Si–N": [1.72]}, "bonds_within_the_group_Å": {"Si–N": [1.69, 1.7], "Si–F": [1.62], "N–H": [1.01, 1.01, 1.01, 1.02]}, "Bader_charges_e": {"the_kicked_Si": 3.13, "the_whole_group": 0.77, "mean_of_the_atoms_that_hold_it": {"N": -2.01}}, "the_slab's_gap_on_these_k_points_eV": 4.46}, "frozen_removal_energy": {"about": "The energy to take the kicked atoms far away with every atom frozen, theirs and the slab's, as single points on the r²SCAN structure. The slab and the free atoms are each neutral, and each the lowest that a few starting spins led to. The other methods start from r²SCAN's electronic states, and only rVV10 has long-range dispersion. Nothing relaxes, so it's more than a desorption energy.", "eV": {"r²SCAN": 5.51, "r²SCAN+rVV10": 5.81, "PBEsol": 5.67, "RPBE": 4.66, "HSE06": 5.43}, "the_methods": "agree that it costs energy", "spread_eV": 1.15, "spread_%_of_r²SCAN's": 20.9, "moments_in_r²SCAN_μB": {"free SiF(NH₂)₂": 1, "the slab that is left": 1.0}}, "trials_in_r²SCAN": [{"kick_eV": 8.015, "outcome": "the Si turned back", "after_fs": 121, "steps_calculated": 81, "highest_rise_of_the_group's_centre_Å": 2.09, "drift_of_the_total_energy_%_of_the_kick": 3.2}, {"kick_eV": 10.02, "outcome": "the Si turned back", "after_fs": 159, "steps_calculated": 106, "highest_rise_of_the_group's_centre_Å": 2.51, "gained_by_changes_of_spin_state_eV": 0.01, "drift_of_the_total_energy_%_of_the_kick": 3.2}, {"kick_eV": 11.0, "outcome": "SiF(NH₂)₂ comes clear, but would fall back", "after_fs": 139, "steps_calculated": 93, "highest_rise_of_the_group's_centre_Å": 3.24, "kinetic_energy_along_the_normal_eV": 0.22, "binding_that_remains_eV": 0.16, "spare_eV": -0.04, "gained_by_changes_of_spin_state_eV": 0.01, "drift_of_the_total_energy_%_of_the_kick": 2.3}, {"kick_eV": 11.61, "outcome": "SiF(NH₂)₂ leaves", "after_fs": 114, "steps_calculated": 76, "highest_rise_of_the_group's_centre_Å": 3.4, "kinetic_energy_along_the_normal_eV": 1.12, "binding_that_remains_eV": 0.25, "spare_eV": 0.73, "gained_by_changes_of_spin_state_eV": 0.03, "drift_of_the_total_energy_%_of_the_kick": 2.4}, {"kick_eV": 12.52, "outcome": "SiF(NH₂)₂ leaves", "after_fs": 98, "steps_calculated": 66, "highest_rise_of_the_group's_centre_Å": 3.51, "kinetic_energy_along_the_normal_eV": 2.56, "binding_that_remains_eV": 0.35, "spare_eV": 2.06, "gained_by_changes_of_spin_state_eV": 0.01, "drift_of_the_total_energy_%_of_the_kick": 1.9}], "the_slowest_flight_that_left": {"about": "In r²SCAN, after the kick of 11.61 eV. The rise, the kinetic energy and the pull are along the normal, for the centre of mass of the kicked atoms with any ligands that hung on them, less any that have broken away. Their moment is that within the PAW spheres, which hold only part of it.", "columns": ["fs", "rise_Å", "kinetic_energy_eV", "the_cell's_potential_energy_eV", "pull_back_eV_per_Å", "moment_μB"], "rows": [[10.3, 0.53, 10.1, 1.29, 4.15, 0.0], [20.78, 1.02, 7.94, 2.8, 4.5, 0.0], [32.55, 1.51, 5.87, 4.35, 4.1, 0.0], [47.55, 2.02, 3.84, 6.06, 3.75, 0.0], [65.55, 2.5, 2.26, 7.05, 2.68, 0.0], [91.05, 3.02, 1.35, 8.31, 1.06, 0.12]], "hardest_pull_eV_per_Å": 4.53, "at_a_rise_of_Å": 0.82, "as_SiF(NH₂)₂_comes_clear": {"angle_from_the_normal_deg": 20, "kinetic_energy_of_its_sideways_motion_eV": 0.14, "kinetic_energy_of_its_rotation_and_vibration_eV": 0.57, "kinetic_energy_of_the_slab_eV": 0.99, "largest_move_of_an_atom_of_the_slab_Å": 1.81}}, "tests_of_the_method": {"The frozen removal energy in r²SCAN on a shifted 2×2 mesh": {"eV": 5.51, "difference_eV": 0.0, "difference_%": 0.0}}, "structure": {"about": "In Å, with atoms counted from 0.", "cell": [[10.728, 0.0, 0.0], [0.593, 10.854, 0.0], [0.0, 0.0, 25.9]], "symbols": ["Si", "N", "Si", "N", "N", "N", "N", "Si", "N", "Si", "Si", "N", "N", "Si", "N", "Si", "N", "Si", "Si", "Si", "N", "N", "Si", "N", "N", "N", "H", "H", "H", "H", "H", "H", "H", "H", "H", "H", "H", "H", "H", "N", "Si", "Si", "N", "Si", "N", "Si", "N", "N", "Si", "N", "N", "N", "Si", "Si", "Si", "N", "Si", "Si", "N", "N", "Si", "Si", "N", "N", "N", "Si", "Si", "Si", "Si", "Si", "Si", "N", "N", "Si", "Si", "N", "N", "N", "N", "N", "N", "N", "N", "N", "N", "N", "N", "N", "N", "N", "H", "H", "H", "H", "F", "H", "H", "H", "H", "H", "F", "H", "H", "F", "F", "H", "H", "H", "H", "H", "H", "F", "H", "H", "F", "H", "H"], "positions": [[1.007, 4.578, 2.898], [3.734, 6.919, 3.282], [5.192, 1.868, 3.478], [8.811, 6.255, 3.483], [3.711, 2.662, 3.536], [5.474, 0.144, 3.553], [0.959, 6.191, 3.706], [7.428, 7.49, 3.714], [8.138, 0.096, 3.828], [2.231, 7.385, 3.867], [4.791, 5.75, 3.882], [10.335, 8.554, 4.019], [1.193, 3.546, 4.276], [10.277, 6.88, 4.401], [3.258, 10.443, 4.433], [10.619, 2.415, 4.501], [6.178, 6.616, 4.522], [6.696, 0.455, 4.708], [2.89, 3.427, 4.774], [9.291, 9.658, 4.783], [6.376, 2.136, 4.84], [7.897, 8.588, 4.904], [8.696, 4.95, 4.914], [9.094, 3.269, 4.985], [3.942, 4.813, 5.137], [2.371, 7.853, 5.543], [3.997, 7.335, 2.398], [3.483, 2.948, 2.589], [6.258, 10.457, 2.727], [11.187, 8.916, 3.608], [8.732, 0.884, 3.606], [2.967, 10.382, 3.474], [10.494, 4.26, 2.169], [2.188, 4.547, 2.0], [5.754, 2.33, 2.18], [6.981, 8.052, 2.418], [1.956, 8.568, 3.009], [5.228, 4.858, 2.786], [10.335, 1.802, 3.178], [0.404, 1.179, 5.467], [2.072, 0.785, 5.523], [3.304, 9.303, 5.767], [9.839, 5.937, 5.794], [7.563, 2.963, 5.788], [7.283, 4.691, 5.926], [6.701, 8.981, 6.155], [4.939, 8.912, 6.3], [3.004, 2.166, 5.963], [6.466, 6.197, 6.224], [9.864, 10.229, 6.452], [7.207, 10.643, 6.323], [2.367, 10.424, 6.766], [4.002, 4.994, 6.853], [10.822, 0.126, 6.813], [1.964, 6.953, 7.117], [7.158, 7.603, 7.145], [8.578, 11.124, 7.281], [10.075, 5.594, 7.436], [8.215, 2.024, 7.128], [0.528, 7.458, 10.776], [3.608, 2.222, 7.591], [4.696, 7.927, 7.76], [10.634, 3.967, 7.785], [4.638, 3.584, 7.573], [3.032, 7.803, 8.139], [10.689, 7.914, 9.231], [4.61, 10.597, 9.349], [9.638, 2.543, 8.068], [8.019, -1.105, 10.141], [1.553, 4.129, 8.404], [7.893, 7.189, 8.633], [5.212, 8.997, 9.045], [7.643, 0.04, 8.946], [-0.286, 6.724, 12.098], [1.301, 1.294, 9.324], [10.638, 1.134, 8.233], [8.666, 5.705, 8.398], [2.352, -0.017, 9.693], [11.132, 6.905, 7.906], [9.728, 5.306, 11.516], [2.261, 2.557, 8.609], [9.315, 7.651, 12.967], [0.581, 1.665, 10.841], [9.1, -0.491, 11.263], [9.019, 8.298, 9.286], [1.59, 4.747, 9.997], [3.29, 8.291, 11.754], [4.408, 0.823, 8.105], [2.352, 5.235, 7.262], [5.055, 6.268, 7.231], [2.671, 8.61, 8.64], [7.31, 0.922, 9.335], [-0.218, 2.285, 10.894], [5.714, 8.629, 9.847], [5.367, 10.988, 10.72], [8.386, 7.859, 12.627], [3.088, 7.693, 12.553], [8.688, 5.119, 9.231], [9.271, -1.016, 12.113], [9.004, 4.825, 12.033], [11.465, 9.293, 8.923], [5.181, 0.533, 7.497], [1.499, 5.739, 10.199], [8.978, 2.845, 9.527], [6.788, 6.878, 9.768], [5.213, 3.739, 8.395], [3.747, 7.71, 11.052], [1.393, 7.946, 11.055], [9.404, 7.789, 13.964], [2.23, 4.291, 10.634], [1.992, -0.602, 10.447], [6.762, -1.576, 11.039], [1.203, 1.824, 11.626], [3.988, 8.968, 12.06], [0.907, 6.507, 13.168], [9.859, 0.149, 11.036], [10.314, 4.682, 10.965]], "held_atoms": [0, 1, 2, 3, 4, 5, 6, 7, 8, 9, 10, 11, 12, 13, 14, 15, 16, 17, 18, 19, 20, 21, 22, 23, 24, 25, 26, 27, 28, 29, 30, 31, 32, 33, 34, 35, 36, 37, 38], "kicked_atoms": [73, 79, 99, 116, 81, 95, 108, 114], "direction_of_the_kick": [0, 0, 1], "moves_of_over_0.2_Å_by_the_end_of_the_trial_at_11.61_eV": {"Si 54": [-0.11, -0.06, 0.45], "N 59": [-0.76, -0.56, 1.0], "Si 65": [-0.07, -0.42, 0.82], "Si 73": [0.1, 0.27, 3.61], "N 78": [-0.08, -0.08, 0.48], "N 79": [0.15, 0.11, 4.53], "N 81": [0.37, 0.74, 3.18], "N 84": [-0.02, -0.16, 0.37], "N 85": [-0.02, -0.18, 0.19], "N 86": [0.27, -0.11, 0.27], "N 88": [0.0, 0.02, 0.22], "H 91": [-0.31, -0.34, -0.08], "H 93": [-0.21, -0.02, 0.07], "H 95": [0.3, 0.45, 3.35], "H 96": [1.16, -0.24, -0.3], "H 97": [-0.21, -0.19, -0.02], "H 99": [1.43, -0.1, 4.53], "F 100": [0.36, -0.78, 1.59], "H 102": [-0.41, -0.39, 0.41], "F 104": [-0.2, -0.07, 0.03], "H 106": [-0.52, 0.25, 0.04], "H 107": [-0.69, -1.28, 1.08], "H 108": [0.65, 1.41, 1.69], "H 109": [-0.59, -0.5, 0.19], "F 111": [-0.13, 0.22, 0.1], "F 114": [0.47, 0.84, 2.44], "H 116": [-0.54, 0.37, 4.12]}}, "run_times": ["r²SCAN relaxation in VASP (117 atoms): 483 s on 32 vCPUs (Intel Xeon).", "single point in VASP (r²SCAN), 7 runs (109 to 117 atoms): 55 to 743 s each on 32 vCPUs (AMD EPYC, Intel Xeon).", "single points of a free atom or molecule in VASP, in several spin states (r²SCAN), 4 runs (8 atoms): 73 to 237 s each on 16 vCPUs (AMD EPYC, Intel Xeon).", "a leg of a r²SCAN trajectory in VASP, 6 runs (117 atoms): 595 to 4,550 s each on 32 vCPUs (AMD EPYC).", "single points in VASP (r²SCAN, r²SCAN+rVV10, PBEsol, RPBE), 2 runs (109 to 117 atoms): 85 to 275 s each on 32 vCPUs (AMD EPYC, Intel Xeon).", "single points of a free atom or molecule in VASP, in several spin states (r²SCAN, r²SCAN+rVV10, PBEsol, RPBE) (8 atoms): 95 s on 16 vCPUs (AMD EPYC).", "r²SCAN single point in VASP, with Bader's charges by critic2 (117 atoms): 90 s on 32 vCPUs (Intel Xeon).", "single points in VASP (r²SCAN, HSE06), 2 runs (109 to 117 atoms): 311 to 531 s each on 32 vCPUs (Intel Xeon).", "single points of a free atom or molecule in VASP, in several spin states (r²SCAN, HSE06) (8 atoms): 110 s on 16 vCPUs (AMD EPYC)."]}